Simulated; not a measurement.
{"formula": "Ca2ThSi8O20", "space_group": "I422", "property": "electric field gradients and quadrupole couplings", "method": {"name": "r²SCAN", "program": "dft", "known_error": "In our tests on 74 crystals, 83 quadrupole couplings of various elements lay typically 10% from the measured ones, and within 25% four times in five, though small ones can be far off."}, "notes": ["The gradients are for atoms at rest. Vzz is the tensor's principal value of largest size. A coupling is the size of eQVzz/h, for the isotope's tabulated quadrupole moment Q (Stone, IAEA, INDC(NDS)-0833, 2021). A site's number counts its element's sites in the structure's order.", "Spin–orbit coupling is left out, which can move the gradients at and beside Th. In our tests it moved some heavy elements' by next to nothing, and Bi's in Bi₂Se₃ by over half.", "We haven't compared a gradient at Th with measurement, so the known error doesn't cover it.", "The remaining notes are on the crystal's structure and ground state.", "The gap in r²SCAN is typically 20 to 30% too narrow, by our tests."], "structure": {"cell": {"a": 7.478, "c": 15.041}, "sites": [["Ca", "4c", 0, 0.5, 0], ["Th", "2a", 0, 0, 0], ["Si", "16k", 0.1674, 0.2479, 0.6474], ["O", "8j", 0.2037, 0.7037, 0.25], ["O", "16k", 0.0485, 0.2463, 0.3733], ["O", "16k", 0.106, 0.2569, 0.9193]], "relaxed_in": "r²SCAN", "starting_structure": "a measured one from the Crystallography Open Database"}, "values": {"sites": {"Ca": {"Vzz_1e21_V_per_m2": -5.37, "asymmetry": 0.76, "isotope": "43Ca", "quadrupole_coupling_size_MHz": 5.29, "highest_NQR_line_MHz": 1.06}, "Th": {"Vzz_1e21_V_per_m2": 44.9, "asymmetry": 0.0, "isotope": "229Th", "quadrupole_coupling_size_MHz": 3375, "highest_NQR_line_MHz": 1013}, "Si": {"Vzz_1e21_V_per_m2": -2.98, "asymmetry": 0.44}, "O1": {"Vzz_1e21_V_per_m2": 9.85, "asymmetry": 0.04, "Vzz_axis": "towards a neighbouring Si", "isotope": "17O", "quadrupole_coupling_size_MHz": 6.09, "highest_NQR_line_MHz": 1.83}, "O2": {"Vzz_1e21_V_per_m2": 8.66, "asymmetry": 0.36, "Vzz_axis": "at right angles to c", "isotope": "17O", "quadrupole_coupling_size_MHz": 5.36, "highest_NQR_line_MHz": 1.57}, "O3": {"Vzz_1e21_V_per_m2": 4.99, "asymmetry": 0.24, "Vzz_axis": "towards a neighbouring Si", "isotope": "17O", "quadrupole_coupling_size_MHz": 3.09, "highest_NQR_line_MHz": 0.917}}}, "ground_state": {"method": "r²SCAN", "program": "dft", "energy_above_hull_meV_per_atom": 0, "magnetic_order": "none"}, "notes_on_the_results": {"notes": ["By Löwdin's projections, O1's p orbital along the axis of Vzz holds 1.59 electrons, and the two across it 1.82 each on average; O2's p orbital along the axis of Vzz holds 1.60 electrons, and the two across it 1.81 each on average; O3's p orbital along the axis of Vzz holds 1.62 electrons, and the two across it 1.75 each on average. These counts move charge from anions to cations, so they compare only between sites with like neighbours, and to about 0.03 electron. In our tests such counts followed large changes of a gradient, but not always those of about 10%."]}, "run_times": {"this_property": ["r²SCAN single point with electric field gradients (31 atoms, 5×5×5 k-mesh): 14 s on 16 vCPUs (AMD EPYC).", "r²SCAN single point (31 atoms, 5×5×5 k-mesh): 19 s on 16 vCPUs (AMD EPYC).", "Together these used 8.8 vCPU-minutes."]}}